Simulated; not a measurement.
{"formula": "LaTa4N6", "space_group": "Cmcm", "property": "plasma frequency and Fermi velocity", "method": {"name": "r²SCAN", "program": "The DFT code and BoltzTraP2 26.3.1", "known_error": "In our tests on 28 metals, its plasma frequencies missed the measured ones by 13% in the median and were mostly too high, most of all in the magnets Fe and FeSn, at 1.7 and 2.6 times the measured."}, "notes": ["BoltzTraP2 interpolated the bands from 1072 irreducible k-points. The sums over the Fermi surface are at 300 K, without spin–orbit coupling. The plasma frequency is Drude's, unscreened. All electrons are taken to have one mean free path λ, which isn't calculated. Correlations that make electrons heavier are left out."], "caution": "Some of these results are doubtful; see the notes after them.", "values": {"plasma_frequency_eV": 2.88, "rms_fermi_velocity_1e5_m_per_s": 4.47, "resistivity_times_mean_free_path_1e-16_ohm_m2": 30.2, "lowest_plasma_frequency_eV": 1.28, "highest_plasma_frequency_eV": 4.65, "resistivity_times_mean_free_path_along_best_axis_1e-16_ohm_m2": 12.5, "resistivity_times_mean_free_path_along_worst_axis_1e-16_ohm_m2": 125}, "structure": {"cell": {"a": 3.164, "b": 10.318, "c": 15.816}, "sites": [["La", "4c", 0, 0.1528, 0.25], ["Ta", "8f", 0, 0.1035, 0.6283], ["Ta", "8f", 0, 0.3519, 0.5418], ["N", "4a", 0, 0, 0], ["N", "4c", 0, 0.8461, 0.25], ["N", "8f", 0, 0.265, 0.0925], ["N", "8f", 0, 0.4684, 0.6507]], "relaxed_in": "r²SCAN", "starting_structure": "a calculated one from the Alexandria database"}, "ground_state": {"method": "r²SCAN", "program": "dft", "energy_above_hull_meV_per_atom": 78, "magnetic_order": "none"}, "notes_on_the_results": {"notes": ["The plasma frequency is 4.65 eV along a, 1.29 along b and 1.28 along c, with a root mean square of 2.88. On their own k-mesh, these sums have 0.19 states per eV and atom at the Fermi level.", "The resistivity times λ is 12.5 × 10⁻¹⁶ Ω m² along a, 88.4 along c and 125 along b, with a harmonic mean of 30.2.", "Its free electrons move almost only along one direction. Such a metal often opens a gap by a Peierls distortion, which needs a larger cell or less symmetry than the relaxation allows."]}, "run_times": {"this_property": ["r²SCAN single point with band energies, 7 runs (22 atoms, 216 k-points): from 19 s (bands at 72 k-points) to 84 s (bands at 320 k-points) on 16 vCPUs, summing to 4.7 min.", "BoltzTraP2, band interpolation and Boltzmann transport, 4 runs (22 atoms, 6 bands): from 4 s (72 irreducible k-points) to 9 s (1,072 irreducible k-points) on 4 vCPUs (AMD EPYC), summing to 21 s.", "Together these used 76 vCPU-minutes."]}}